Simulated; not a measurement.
{"material": "amorphous Al₇₃Y₁₇Sc₁₀ oxynitride with 36% N", "family": "amorphous high-κ oxides", "design": {"base": "Al", "second": "Y", "second_percent": 17, "third": "Sc", "third_percent": 10, "fourth": null, "fourth_percent": 0, "nitrogen": 36}, "nominal_atomic_percent": {"Al": 32.14, "N": 20.15, "O": 35.82, "Sc": 4.4, "Y": 7.49}, "method": "One cell of this glass, which learned potentials quenched from the melt and DFT then relaxed. One cell's values scatter about the glass's. Springs kept the hot anions from pairing. So fast a quench leaves more disorder than a real glass has, and the composition may really crystallise or unmix. VASP then calculated the cells in r²SCAN+rVV10 at one k-point, without spin. A cell counts as relaxed if no force is over 0.15 eV/Å. A learned potential proposes how the ions follow a strain or a field, and directions in which it slides are pinned. That can leave one cell's modulus a fifth too high. The moduli are Voigt's averages, an upper bound. Neighbours are counted within 1.32 times the cation's usual distance to its three nearest anions, and their means are over the cations. The mean bond length averages each kind of bond's median. The formation energy is from the elements' crystals and molecules, whose runs had their own cutoff and k-meshes, with no correction. The electrons' responses are plain r²SCAN's. The spectrum is of independent electrons on a finer mesh, with the empty bands raised by HSE06's shift. Tauc's line is fitted where α is 30,000 to 200,000 per cm, and no gap is given where it ends well below the cells' lowest transitions. The index is at 633 nm, from ε∞ in a finite field, with that spectrum's dispersion.", "check_against_measurements": {"summary": "Against measurements on dense films and bulk glasses of oxides and oxynitrides, this method's mean error, and its root-mean-square error in a change, were: density 1% low and 5% (45 cases); Young's modulus 18% low and 21% (29 cases); index 1% high and 3% (34 cases); dielectric constant κ 3% low and 37% (76 cases); Tauc gap 13% low and 23% (31 cases, and 1 with no value). Over amorphous materials of all sorts, they were 1% high and 2% for 50 bond lengths, and 1% high and 13% for 53 coordination numbers. No formation energy or thermal conductivity was compared.", "properties": {"density": {"bar": "met", "least_change_taken_as_resolved": "12%"}, "Young's modulus": {"bar": "missed, with an error in a change of 21% (23% among films), against a bar of 11% and 64% for predicting no change", "least_change_taken_as_resolved": "26%"}, "refractive index": {"bar": "missed, with an error in a change of 4.1% among films, against a bar of 3.5% and 19% for predicting no change", "least_change_taken_as_resolved": "7%"}, "dielectric constant κ": {"bar": "missed, with an error in a change of 37% (45% among films), against a bar of 15% and 90% for predicting no change", "least_change_taken_as_resolved": "57%"}, "Tauc gap": {"bar": "missed, with an error in a change of 23%, against a bar of 9% and 39% for predicting no change", "least_change_taken_as_resolved": "26%"}, "mean bond length": {"bar": "missed, with an error in a change of 2.7% among films, against a bar of 2% and 22% for predicting no change", "least_change_taken_as_resolved": "4%"}, "mean coordination number": {"bar": "missed, with an error in a change of 13% (15% among films), against a bar of 10% and 69% for predicting no change", "least_change_taken_as_resolved": "17%"}}}, "atoms_in_the_cell": {"Al": 32, "N": 20, "O": 36, "Sc": 5, "Y": 7}, "density_g_per_cm3": 3.632, "youngs_modulus_gpa": 169.531, "mean_coordination": 4.727, "mean_bond_length_angstrom": 1.996, "formation_energy_ev_per_atom": -2.669, "static_dielectric_constant": 12.438, "refractive_index": 1.969, "tauc_gap_ev": 4.479, "bulk_modulus_gpa": 124.159, "shear_modulus_gpa": 66.617, "electronic_dielectric_constant": 3.76, "hse06_gap_between_levels_at_gamma_ev": 3.892, "failures": [], "structure_from_the_learned_potential": {"cubic_cell_side_angstrom": 10.545, "positions_angstrom": {"Al": [[6.917, 0.455, 6.983], [1.258, 6.037, 1.229], [4.096, 6.373, 10.544], [9.772, 1.889, 5.693], [4.993, 8.887, 1.93], [10.311, 3.157, 0.25], [10.243, 9.766, 4.039], [1.407, 10.453, 6.706], [3.224, 4.342, 2.044], [4.424, 9.792, 6.599], [7.65, 2.863, 1.104], [1.602, 2.387, 3.427], [1.764, 8.658, 9.647], [5.44, 6.357, 3.057], [8.379, 4.815, 5.112], [5.211, 3.441, 10.142], [9.133, 5.351, 2.066], [9.619, 10.245, 8.401], [4.863, 9.055, 9.613], [2.954, 7.167, 7.632], [1.696, 8.662, 1.849], [3.77, 1.887, 5.232], [3.228, 4.039, 7.436], [9.58, 7.971, 0.147], [4.221, 1.433, 8.012], [0.636, 2.55, 8.316], [5.941, 3.188, 5.973], [3.933, 5.29, 4.907], [7.919, 8.127, 2.832], [5.685, 5.591, 8.05], [7.712, 7.923, 8.542], [2.707, 3.297, 10.315]], "N": [[3.369, 9.207, 2.795], [5.227, 7.141, 1.377], [2.712, 5.177, 0.44], [6.128, 9.779, 5.906], [9.372, 9.721, 10.207], [0.885, 9.194, 5.328], [3.831, 3.006, 8.856], [9.164, 1.908, 0.887], [1.24, 2.271, 10.075], [4.04, 3.647, 5.839], [5.497, 5.303, 9.835], [4.072, 2.921, 1.088], [10.537, 1.106, 7.306], [10.41, 4.882, 0.874], [6.73, 2.499, 10.109], [3.184, 0.72, 6.528], [3.488, 7.817, 9.365], [0.798, 7.455, 0.1], [4.49, 4.845, 3.191], [8.642, 6.757, 9.545]], "O": [[6.597, 8.698, 9.673], [9.484, 4.985, 3.718], [3.945, 5.694, 7.514], [1.681, 7.046, 2.657], [6.836, 4.056, 4.663], [7.955, 1.552, 6.055], [0.997, 9.434, 8.204], [7.906, 0.522, 8.45], [6.581, 4.321, 7.249], [1.262, 1.29, 2.203], [8.633, 8.894, 4.233], [5.528, 1.792, 4.757], [1.189, 6.824, 7.626], [9.529, 0.815, 4.244], [3.404, 8.394, 6.456], [4.686, 10.285, 8.376], [8.946, 6.391, 5.915], [6.452, 7.094, 7.575], [6.803, 1.844, 2.317], [9.377, 3.666, 6.054], [4.922, 10.056, 0.545], [1.468, 3.925, 7.493], [0.895, 2.448, 4.993], [4.818, 6.913, 4.696], [1.945, 9.849, 0.415], [5.801, 1.843, 7.302], [8.819, 8.839, 7.433], [9.788, 3.555, 9.013], [2.365, 6.054, 5.202], [0.13, 9.407, 2.364], [3.338, 1.924, 3.553], [7.099, 6.754, 3.538], [7.593, 4.633, 1.49], [1.75, 4.089, 3.027], [8.776, 7.198, 1.624], [6.727, 9.389, 2.414]], "Sc": [[6.988, 6.261, 0.313], [10.343, 7.831, 6.508], [0.063, 0.448, 0.861], [5.402, 3.01, 3.123], [2.689, 7.984, 4.448]], "Y": [[10.534, 5.663, 9.127], [3.27, 0.732, 1.569], [7.319, 0.238, 0.08], [6.931, 7.711, 5.564], [7.901, 2.826, 8.227], [0.719, 4.635, 5.095], [7.314, 0.499, 4.069]]}}, "structure_relaxed_by_dft": {"cubic_cell_side_angstrom": 10.548, "positions_angstrom": {"Al": [[6.908, 0.457, 6.98], [1.253, 6.037, 1.24], [4.088, 6.374, 0.007], [9.771, 1.885, 5.693], [4.999, 8.891, 1.93], [10.312, 3.165, 0.254], [10.249, 9.771, 4.036], [1.41, 10.458, 6.714], [3.22, 4.336, 2.046], [4.424, 9.793, 6.605], [7.646, 2.869, 1.101], [1.601, 2.374, 3.435], [1.768, 8.661, 9.642], [5.444, 6.355, 3.058], [8.388, 4.819, 5.113], [5.215, 3.448, 10.14], [9.123, 5.354, 2.066], [9.616, 10.243, 8.401], [4.866, 9.056, 9.617], [2.961, 7.168, 7.626], [1.68, 8.658, 1.834], [3.772, 1.887, 5.238], [3.226, 4.049, 7.44], [9.594, 7.971, 0.155], [4.23, 1.438, 8.019], [0.633, 2.553, 8.322], [5.942, 3.199, 5.973], [3.929, 5.291, 4.904], [7.932, 8.131, 2.837], [5.689, 5.599, 8.051], [7.723, 7.923, 8.542], [2.71, 3.302, 10.317]], "N": [[3.365, 9.198, 2.784], [5.214, 7.139, 1.38], [2.704, 5.176, 0.445], [6.123, 9.781, 5.898], [9.373, 9.718, 10.208], [0.894, 9.207, 5.333], [3.835, 3.015, 8.858], [9.16, 1.906, 0.87], [1.241, 2.271, 10.082], [4.033, 3.647, 5.839], [5.498, 5.315, 9.842], [4.071, 2.922, 1.089], [10.528, 1.108, 7.316], [10.407, 4.889, 0.874], [6.733, 2.504, 10.105], [3.183, 0.722, 6.541], [3.488, 7.817, 9.369], [0.815, 7.471, 0.121], [4.486, 4.847, 3.19], [8.666, 6.761, 9.546]], "O": [[6.593, 8.649, 9.698], [9.486, 4.98, 3.713], [3.952, 5.698, 7.519], [1.676, 7.049, 2.664], [6.835, 4.081, 4.677], [7.952, 1.552, 6.054], [0.991, 9.441, 8.208], [7.895, 0.506, 8.449], [6.577, 4.315, 7.268], [1.259, 1.282, 2.206], [8.644, 8.896, 4.24], [5.535, 1.805, 4.752], [1.194, 6.827, 7.63], [9.533, 0.816, 4.242], [3.404, 8.4, 6.46], [4.702, 10.29, 8.382], [8.971, 6.386, 5.92], [6.471, 7.092, 7.571], [6.808, 1.849, 2.319], [9.379, 3.658, 6.05], [4.93, 10.059, 0.545], [1.465, 3.938, 7.505], [0.895, 2.437, 5.006], [4.814, 6.916, 4.691], [1.945, 9.858, 0.403], [5.797, 1.847, 7.293], [8.826, 8.838, 7.433], [9.79, 3.557, 9.023], [2.363, 6.059, 5.209], [0.126, 9.409, 2.361], [3.338, 1.919, 3.559], [7.1, 6.762, 3.533], [7.582, 4.639, 1.483], [1.759, 4.078, 3.042], [8.782, 7.198, 1.626], [6.738, 9.387, 2.406]], "Sc": [[6.985, 6.297, 0.308], [10.354, 7.837, 6.509], [0.069, 0.46, 0.841], [5.389, 3.002, 3.112], [2.694, 7.982, 4.438]], "Y": [[0.003, 5.658, 9.131], [3.269, 0.728, 1.573], [7.322, 0.235, 0.093], [6.938, 7.721, 5.563], [7.909, 2.812, 8.218], [0.719, 4.632, 5.094], [7.319, 0.5, 4.07]]}}, "run_times": ["melt and quench on the learned potential PET-MAD-S 1.6 (with VASP's single points, to correct its pressure), 6 runs (100 to 102 atoms): 2,816 to 7,094 s each on 4 vCPUs (AMD EPYC, Intel Xeon).", "r²SCAN+rVV10 relaxation in VASP, 6 runs (100 to 102 atoms): 302 to 825 s each on 16 vCPUs (AMD EPYC, Intel Xeon).", "r²SCAN response to a field in VASP, 4 runs (100 to 102 atoms): 666 to 1,658 s each on 16 vCPUs (AMD EPYC, Intel Xeon).", "r²SCAN+rVV10 force constants in VASP, 4 runs (100 to 102 atoms): 524 to 905 s each on 16 vCPUs (AMD EPYC, Intel Xeon).", "r²SCAN+rVV10 elastic constants in VASP, 6 runs (100 to 102 atoms): 597 to 1,675 s each on 16 vCPUs (AMD EPYC, Intel Xeon).", "HSE06 levels in VASP, 4 runs (100 to 102 atoms): 123 to 239 s each on 16 vCPUs (AMD EPYC, Intel Xeon).", "r²SCAN optical spectrum in VASP, 4 runs (100 to 102 atoms): 605 to 2,158 s each on 16 vCPUs (AMD EPYC, Intel Xeon)."]}